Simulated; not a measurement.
{"series": "On chlorinated monoclinic HfO₂(-111), with 9.2 Cl per nm², one Hf atom takes one NMe₂ after another", "what_changes": "their number", "about": "These values are gathered from the members' own records, and the series may have further members that aren't given here. A pair of members is compared in the methods that have both. The methods disagree on it if two put it in opposite orders, each by more than any stated margin, and it's otherwise too close to tell if one is within that margin. Signs are counted likewise. A percentage is null where the mean size is within the margin. Agreement between methods doesn't show that they're right.", "quantities": [{"quantity": "the energy to take up the last ligand from its acid, in eV", "methods_and_checks": ["A model of a step in thermal atomic layer etching. Materials and reagents are varied systematically, so this pair needn't be a known or workable etch. Each value is the energy of its equation's right side less the left, so a large positive one is a very unfavourable step. What isn't in square brackets is a gas. Each gas is the one written molecule, though some would condense or form dimers, as those of Al and Ga do strongly. Plane-wave PAW DFT, with no zero-point terms. Learned potentials proposed the structures, r²SCAN+rVV10 converged them, and any other method is a single point on those. RPBE has no dispersion term, so can put a state that dispersion binds, as it does a large adsorbed molecule, far too high. This sort missed our check against the temperatures at which chlorosilanes and TiCl₄ begin to etch fluoride powders, which tests only an order. Over 17 cases, the energy of an atom's whole removal from one flat face in r²SCAN+rVV10 put 28 of 38 like pairs (74%) in the measured order, where the mark was 75% and chance gives 50%. Those cases rest on seven slabs, and no other ligand or sort of surface was tested. With two or more ligands on the atom, one search alone can miss a far lower form. "], "members": [{"member": "1", "note": "[surface] + HNMe₂ → [Hf with 1 NMe₂] + HCl. It starts from a rebuilt surface, 0.76 eV below the prepared one in r²SCAN+rVV10, in which the Hf atom has already come out onto the surface, 3.2 Å from its site, and has 5 Cl and 1 O as neighbours. Some O and Cl have also changed sites. NMe₂ is dimethylamide. Its own record lists a doubt.", "r²SCAN+rVV10": 0.61, "HSE06-D3(BJ)": 0.64, "rev-vdW-DF2": 0.58, "RPBE": 0.9, "ωB97M-V": 0.57}, {"member": "2", "note": "[Hf with 1 NMe₂] + HNMe₂ → [Hf with 2 NMe₂] + HCl. It starts from a rebuilt surface, 0.76 eV below the prepared one in r²SCAN+rVV10, in which the Hf atom has already come out onto the surface, 3.2 Å from its site, and has 5 Cl and 1 O as neighbours. Some O and Cl have also changed sites. NMe₂ is dimethylamide. Its own record lists a doubt.", "r²SCAN+rVV10": 0.92, "HSE06-D3(BJ)": 0.95, "rev-vdW-DF2": 0.87, "RPBE": 1.28, "ωB97M-V": 0.91}, {"member": "3", "note": "[Hf with 2 NMe₂] + HNMe₂ → [Hf with 3 NMe₂] + HCl. It starts from a rebuilt surface, 0.76 eV below the prepared one in r²SCAN+rVV10, in which the Hf atom has already come out onto the surface, 3.2 Å from its site, and has 5 Cl and 1 O as neighbours. Some O and Cl have also changed sites. NMe₂ is dimethylamide. Its own record lists a doubt.", "r²SCAN+rVV10": 1.19, "HSE06-D3(BJ)": 1.18, "rev-vdW-DF2": 1.16}, {"member": "4", "note": "[Hf with 3 NMe₂] + HNMe₂ → [Hf with 4 NMe₂] + HCl. It starts from a rebuilt surface, 0.76 eV below the prepared one in r²SCAN+rVV10, in which the Hf atom has already come out onto the surface, 3.2 Å from its site, and has 5 Cl and 1 O as neighbours. Some O and Cl have also changed sites. With 4 NMe₂, 1 of the surface's own O has changed site. That state's energy includes this, on which the methods can differ much. With 4 NMe₂, the Hf atom has moved 4.7 Å from its place in the rebuilt surface. NMe₂ is dimethylamide. Its own record lists a doubt.", "r²SCAN+rVV10": 1.58, "HSE06-D3(BJ)": 1.68, "rev-vdW-DF2": 1.5, "RPBE": 1.99, "ωB97M-V": 1.67}]}, {"quantity": "the energy for the atom to leave with its ligands, in eV", "methods_and_checks": ["A model of a step in thermal atomic layer etching. Materials and reagents are varied systematically, so this pair needn't be a known or workable etch. Each value is the energy of its equation's right side less the left, so a large positive one is a very unfavourable step. What isn't in square brackets is a gas. Each gas is the one written molecule, though some would condense or form dimers, as those of Al and Ga do strongly. Plane-wave PAW DFT, with no zero-point terms. Learned potentials proposed the structures, r²SCAN+rVV10 converged them, and any other method is a single point on those. RPBE has no dispersion term, so can put a state that dispersion binds, as it does a large adsorbed molecule, far too high. This sort missed our check against the temperatures at which chlorosilanes and TiCl₄ begin to etch fluoride powders, which tests only an order. Over 17 cases, the energy of an atom's whole removal from one flat face in r²SCAN+rVV10 put 28 of 38 like pairs (74%) in the measured order, where the mark was 75% and chance gives 50%. Those cases rest on seven slabs, and no other ligand or sort of surface was tested. With two or more ligands on the atom, one search alone can miss a far lower form. "], "members": [{"member": "1", "note": "[Hf with 1 NMe₂] → [vacancy] + HfCl₃(NMe₂). It starts from a rebuilt surface, 0.76 eV below the prepared one in r²SCAN+rVV10, in which the Hf atom has already come out onto the surface, 3.2 Å from its site, and has 5 Cl and 1 O as neighbours. Some O and Cl have also changed sites. Around the vacancy, 1 of the surface's own O has changed site. That state's energy includes this, on which the methods can differ much. Its own record lists a doubt.", "r²SCAN+rVV10": 2.41, "HSE06-D3(BJ)": 2.64, "rev-vdW-DF2": 1.97, "RPBE": -0.03, "ωB97M-V": 2.67}, {"member": "2", "note": "[Hf with 2 NMe₂] → [vacancy] + HfCl₂(NMe₂)₂. It starts from a rebuilt surface, 0.76 eV below the prepared one in r²SCAN+rVV10, in which the Hf atom has already come out onto the surface, 3.2 Å from its site, and has 5 Cl and 1 O as neighbours. Some O and Cl have also changed sites. Around the vacancy, 1 of the surface's own O has changed site. That state's energy includes this, on which the methods can differ much. Its own record lists a doubt.", "r²SCAN+rVV10": 2.37, "HSE06-D3(BJ)": 2.59, "rev-vdW-DF2": 1.92, "ωB97M-V": 2.65}, {"member": "3", "note": "[Hf with 3 NMe₂] → [vacancy] + HfCl(NMe₂)₃. It starts from a rebuilt surface, 0.76 eV below the prepared one in r²SCAN+rVV10, in which the Hf atom has already come out onto the surface, 3.2 Å from its site, and has 5 Cl and 1 O as neighbours. Some O and Cl have also changed sites. Around the vacancy, 1 of the surface's own O has changed site. That state's energy includes this, on which the methods can differ much. Its own record lists a doubt.", "r²SCAN+rVV10": 2.2, "HSE06-D3(BJ)": 2.44, "rev-vdW-DF2": 1.71, "ωB97M-V": 2.58}, {"member": "4", "note": "[Hf with 4 NMe₂] → [vacancy] + Hf(NMe₂)₄. It starts from a rebuilt surface, 0.76 eV below the prepared one in r²SCAN+rVV10, in which the Hf atom has already come out onto the surface, 3.2 Å from its site, and has 5 Cl and 1 O as neighbours. Some O and Cl have also changed sites. With 4 NMe₂, 1 of the surface's own O has changed site. That state's energy includes this, on which the methods can differ much. With 4 NMe₂, the Hf atom has moved 4.7 Å from its place in the rebuilt surface. Around the vacancy, 1 of the surface's own O has changed site. That state's energy includes this, on which the methods can differ much. Its own record lists a doubt.", "r²SCAN+rVV10": 1.98, "HSE06-D3(BJ)": 2.1, "rev-vdW-DF2": 1.45, "ωB97M-V": 2.23}]}, {"quantity": "the energy of the whole removal from this site, in eV", "methods_and_checks": ["A model of a step in thermal atomic layer etching. Materials and reagents are varied systematically, so this pair needn't be a known or workable etch. Each value is the energy of its equation's right side less the left, so a large positive one is a very unfavourable step. What isn't in square brackets is a gas. Each gas is the one written molecule, though some would condense or form dimers, as those of Al and Ga do strongly. Plane-wave PAW DFT, with no zero-point terms. Learned potentials proposed the structures, r²SCAN+rVV10 converged them, and any other method is a single point on those. RPBE has no dispersion term, so can put a state that dispersion binds, as it does a large adsorbed molecule, far too high. This sort missed our check against the temperatures at which chlorosilanes and TiCl₄ begin to etch fluoride powders, which tests only an order. Over 17 cases, the energy of an atom's whole removal from one flat face in r²SCAN+rVV10 put 28 of 38 like pairs (74%) in the measured order, where the mark was 75% and chance gives 50%. Those cases rest on seven slabs, and no other ligand or sort of surface was tested. With two or more ligands on the atom, one search alone can miss a far lower form. "], "members": [{"member": "1", "note": "[surface] + HNMe₂ → [vacancy] + HfCl₃(NMe₂) + HCl. It starts from a rebuilt surface, 0.76 eV below the prepared one in r²SCAN+rVV10, in which the Hf atom has already come out onto the surface, 3.2 Å from its site, and has 5 Cl and 1 O as neighbours. Some O and Cl have also changed sites. Around the vacancy, 1 of the surface's own O has changed site. That state's energy includes this, on which the methods can differ much. Its own record lists a doubt.", "r²SCAN+rVV10": 3.02, "HSE06-D3(BJ)": 3.27, "rev-vdW-DF2": 2.55, "ωB97M-V": 3.25}, {"member": "2", "note": "[surface] + 2 HNMe₂ → [vacancy] + HfCl₂(NMe₂)₂ + 2 HCl. It starts from a rebuilt surface, 0.76 eV below the prepared one in r²SCAN+rVV10, in which the Hf atom has already come out onto the surface, 3.2 Å from its site, and has 5 Cl and 1 O as neighbours. Some O and Cl have also changed sites. Around the vacancy, 1 of the surface's own O has changed site. That state's energy includes this, on which the methods can differ much. Its own record lists a doubt.", "r²SCAN+rVV10": 3.91, "HSE06-D3(BJ)": 4.17, "rev-vdW-DF2": 3.37, "RPBE": 1.84, "ωB97M-V": 4.13}, {"member": "3", "note": "[surface] + 3 HNMe₂ → [vacancy] + HfCl(NMe₂)₃ + 3 HCl. It starts from a rebuilt surface, 0.76 eV below the prepared one in r²SCAN+rVV10, in which the Hf atom has already come out onto the surface, 3.2 Å from its site, and has 5 Cl and 1 O as neighbours. Some O and Cl have also changed sites. Around the vacancy, 1 of the surface's own O has changed site. That state's energy includes this, on which the methods can differ much. Its own record lists a doubt.", "r²SCAN+rVV10": 4.93, "HSE06-D3(BJ)": 5.21, "rev-vdW-DF2": 4.32, "RPBE": 2.96, "ωB97M-V": 5.15}, {"member": "4", "note": "[surface] + 4 HNMe₂ → [vacancy] + Hf(NMe₂)₄ + 4 HCl. It starts from a rebuilt surface, 0.76 eV below the prepared one in r²SCAN+rVV10, in which the Hf atom has already come out onto the surface, 3.2 Å from its site, and has 5 Cl and 1 O as neighbours. Some O and Cl have also changed sites. Around the vacancy, 1 of the surface's own O has changed site. That state's energy includes this, on which the methods can differ much. Its own record lists a doubt.", "r²SCAN+rVV10": 6.29, "HSE06-D3(BJ)": 6.54, "rev-vdW-DF2": 5.57, "RPBE": 4.33, "ωB97M-V": 6.48}]}]}